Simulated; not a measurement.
{"formula": "NpPuBr5", "space_group": "P2_1/m", "property": "a calculation that gave no result", "of": {"calculation": "an absorption spectrum", "settings": {"gap": "HSE06", "wavelength": 589, "thickness": 500}}, "method": {"name": "an absorption spectrum, for the crystal as relaxed in r²SCAN+rVV10", "program": "dft"}, "notes": ["The remaining notes are on the crystal's structure and ground state.", "A partly filled 5f shell has several states in r²SCAN, and a calculation can end in one that is up to 0.1 eV per atom above the lowest, with another gap and another ranking of the magnetic orders.", "The ground state's moments on neptunium and plutonium are the spins alone, without the orbital moments that spin–orbit coupling brings. The real moments on neptunium and plutonium, and their order, may be quite different, or they may vanish.", "The ground state's two gaps alone don't show whether spin–orbit coupling has inverted the bands.", "r²SCAN+rVV10 can choose the wrong magnetic order, or give one to a crystal that really has none."], "caution": "The crystal's structure or ground state is in some doubt; see the notes after the results.", "structure": {"cell": {"a": 7.839, "b": 4.098, "c": 13.45, "beta": 89.16}, "sites": [["Np", "2e", 0.0709, 0.25, 0.1577], ["Pu", "2e", 0.5683, 0.25, 0.6558], ["Br", "2e", 0.1716, 0.25, 0.7748], ["Br", "2e", 0.1476, 0.25, 0.3725], ["Br", "2e", 0.4464, 0.25, 0.1781], ["Br", "2e", 0.6624, 0.25, 0.4326], ["Br", "2e", 0.8064, 0.25, 0.9895]], "relaxed_in": "r²SCAN+rVV10", "starting_structure": "a calculated one from the Alexandria database"}, "ground_state": {"method": "r²SCAN+rVV10", "program": "dft", "energy_above_hull_meV_per_atom": 4, "magnetic_order": "ferromagnetic", "kind_of_order_is_decided_in_this_method": false}, "notes_on_the_results": {"notes": ["The electrons settled in another state when the spectrum was calculated.", "The remaining notes are on the crystal's structure and ground state.", "The crystal's strongest bonds, judged by their lengths, formed layers before its relaxation, and now form a three-dimensional network.", "The magnetic order is undecided, since the runs disagree on how the lowest states rank.", "The magnetic order is in doubt, since the runs that ranked the orders may have filled the orbitals differently.", "An earlier run with moments ended about 38 meV per atom below the ground state that is given, in a state of the electrons that the final runs didn't find again. So the crystal's energy is probably too high by about that, and the differences between its magnetic orders are in doubt.", "In r²SCAN+rVV10, a gap as narrow as this crystal's is often half the real one, or less."]}, "run_times": {"this_calculation": ["r²SCAN+rVV10 single point with independent-particle optics (14 atoms, 100 k-points, 1 k-point for the optics, 67 empty bands, spin-polarised): 3.2 min on 16 vCPUs (Intel Xeon)."]}}